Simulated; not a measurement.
{"formula": "BaCrTe3", "space_group": "Pbcm", "property": "electric field gradients and quadrupole couplings", "method": {"name": "r²SCAN+rVV10", "program": "dft", "known_error": "In our tests on 74 crystals, none a known magnet or with a U, 83 quadrupole couplings lay typically 10% from the measured ones, but small ones can be far off, and in four salts with nearly degenerate d orbitals Fe's Mössbauer splittings were mostly 1.6 to 3 times too large."}, "notes": ["The gradients are for atoms at rest. Vzz is the tensor's principal value of largest size. A coupling is the size of eQVzz/h, for the isotope's tabulated quadrupole moment Q (Stone, IAEA, INDC(NDS)-0833, 2021). A site's number counts its element's sites in the structure's order.", "Spin–orbit coupling is left out, which can move the gradients at and beside Te. In our tests it moved some heavy elements' by next to nothing, and Bi's in Bi₂Se₃ by over half.", "The gradients are those of the magnetic state, whose order, uneven filling of the orbitals or slight distortion can give a site a gradient or an asymmetry that the structure's symmetry forbids. Where it makes a site's atoms differ, the largest is given. An NQR line leaves out the hyperfine field of that order, which would split it.", "The remaining notes are on the crystal's structure and ground state.", "r²SCAN+rVV10 can give a metal moments that are too large, or that the real one lacks, and can choose the wrong order."], "caution": "Some of these results are doubtful; see the notes after them.", "structure": {"cell": {"a": 14.206, "b": 6.691, "c": 6.453}, "sites": [["Ba", "4d", 0.1927, 0.0191, 0.25], ["Cr", "4c", 0.5723, 0.25, 0], ["Te", "4c", 0.998, 0.25, 0], ["Te", "4d", 0.2868, 0.5542, 0.25], ["Te", "4d", 0.4352, 0.0877, 0.25]], "relaxed_in": "r²SCAN+rVV10", "starting_structure": "a calculated one from the Alexandria database"}, "values": {"sites": {"Ba": {"Vzz_1e21_V_per_m2": -4.6, "asymmetry": 0.25, "Vzz_axis": "at 36° to its shortest bond (to Te)", "isotope": "137Ba", "quadrupole_coupling_size_MHz": 26.2, "highest_NQR_line_MHz": 13.3}, "Cr": {"Vzz_1e21_V_per_m2": -0.66, "asymmetry": 0.62, "isotope": "53Cr", "quadrupole_coupling_size_MHz": 2.39, "highest_NQR_line_MHz": 1.27}, "Te1": {"Vzz_1e21_V_per_m2": -50.2, "asymmetry": 0.15}, "Te2": {"Vzz_1e21_V_per_m2": 19.8, "asymmetry": 0.87}, "Te3": {"Vzz_1e21_V_per_m2": -13.0, "asymmetry": 0.28}}}, "ground_state": {"method": "r²SCAN+rVV10", "program": "dft", "energy_above_hull_meV_per_atom": 66, "magnetic_order": "ferromagnetic", "kind_of_order_is_decided_in_this_method": false}, "notes_on_the_results": {"notes": ["At Cr, Te1, Te2 and Te3, a coarser mesh of k-points may change the gradient by up to a quarter, or by 0.04 × 10²¹ V/m² where it is small.", "Where the asymmetry is near 1, Vzz's sign and axis say little.", "The remaining notes are on the crystal's structure and ground state.", "The magnetic order is undecided, since the lowest states are too close to rank with confidence."]}, "run_times": {"this_property": ["r²SCAN+rVV10 single point with electric field gradients, 2 runs (20 atoms, spin-polarised): 1.7 min (168 k-points) and 3.5 min (294 k-points) on 16 vCPUs (Intel Xeon)."]}}